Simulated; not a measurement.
{"what": "The passage of one NH₃ molecule from the gas through graphene with a ten-atom hole (two fused rings) whose 8 rim atoms each carry one H.", "series": ["Gases through graphene with a ten-atom hole (two fused rings) whose 8 rim atoms each carry one H (the gas changes)", "NH₃ through openings in graphene (the opening changes)", "NH₃ through sheets with a ten-atom hole (two fused rings) whose 8 rim atoms each carry one H (the sheet changes)"], "method": "Plane-wave PAW DFT in VASP 6.6.1, with Gaussian smearing of 0.05 eV, and a correction of the energy for the cell's dipole. Structures, and every value that names no other method, are from r²SCAN+rVV10 on a shifted 2×2 k-mesh, at its own lattice constant. Structures, paths and vibrations are on quicker settings (450 eV, coarser grids and softer datasets), and the values under energies are single points at 500 eV. At each minimum and top the next lower total moment was tried too. So was the next higher, if the free guest and the empty sheet have that much, if moments were opposed, or if the gap for turning a spin was under 1.2 eV. Where a low-lying state had two or more unpaired electrons on separate atoms, one start with those opposed was tried as well. The values of HSE06+D3(BJ), rev-vdW-DF2, RPBE+D3(0) are single points at those structures, from r²SCAN+rVV10's lowest spin state and any of another total within 0.4 eV, and not their own minima or saddles. D3 is added by the library dftd3, with no three-body term. Each value under energies includes the change that r²SCAN+rVV10 gave on a shifted 4×4 k-mesh. The periodic cell is neutral, with one guest, and the sheet free-standing, with no substrate or field. Spin is collinear, with no spin–orbit coupling. Energies are static, with no zero-point or thermal terms, except where they say so.", "search": "The learned potential PET-MAD-S 1.6 proposed the structures. It relaxed the gas from 36 random places and turns within the sheet, each at a fixed height and within 3.3 Å of the defect's middle, and from ten above it. From 3 of the lowest of those in which the gas and the sheet stayed whole, it pulled the gas out to both sides, which gave 3 whole ways through. r²SCAN+rVV10 followed the lowest 2 unlike ones from end to end, by our own optimiser: each image was relaxed across the path, with a spring to its proposed place, and the saddles of any highest humps were then converged with no spring. A saddle's order was tested only in the gas's own vibrations. Minima were relaxed in r²SCAN+rVV10 with every atom free and the cell fixed. No way was tried on which the gas comes out in pieces or changes atoms with the sheet, and reactions weren't searched for, so a lower route or minimum may exist.", "lab_check": "This kind missed four of its five marks against measurements, in r²SCAN+rVV10, one of them only for want of two rates. The barriers out of bilayer silica's cage for Ar, Kr and Xe are 1% under, 11% over and 22% over those that we infer from release temperatures on Ru (Zhong et al., Adv. Funct. Mater. 29, 1806583), so their rise from Ar to Xe is 57% too steep. Ten wells on graphene are 19% deeper in all than values scaled from graphite's, and neon's twice as deep. Three wells' heights are within 4%. Of twelve measured limits on rates through perfect sheets, ten are met, and for two we have no rate. We found no measured barrier for a known vacancy, boundary or hole, so those are unchecked.", "known_errors": "The search can miss a lower path or minimum. Eight random cases were searched again, harder and from another seed: seven gave the same within 2 meV, and one a top 16% higher. In cells 1.8 times as large, three cases on graphene and h-BN had tops and wells within 7%. The other functionals are at the main one's lattice constant, so part of their spread is strain. In graphene and h-BN, RPBE gains about 0.8 eV for each Å by which the sheet's bonds lengthen in all, which can be most of a low barrier, and rev-vdW-DF2 a third of that. On the chalcogenides that turns the relaxations' noise into up to 0.01 eV, or all of helium's well. ", "definitions": "Energies count from the free, relaxed gas and the empty sheet, unless they say otherwise. The path runs from above the sheet to below it. A height is that of the gas's centre of mass over the sheet's middle plane, as that lies about the opening. A well is a minimum in which the gas is whole, and none of its atoms lies within 1.2 times their covalent radii's sum of one of the sheet's. A minimum that fails that test counts as bonded, but for a noble gas's. The energy that is simply called the well's is that of the lowest before the path's first hump, or where the faces are alike, of any deeper one after its last, whose mirror image would come first. One within the opening is any between the first and last humps, and can lie outside the sheet. The contacts are the shortest, and the tightest for the atoms' covalent radii, and needn't be whole shells. An element's widening is the mean move, away from the gas and within the sheet's plane, of its atom that is nearest to the gas and any up to 0.3 Å further. A tilt is the angle of the line from its N to the mean of its H from the upward normal.", "empty_sheet": {"cell": "C86H8", "lattice_constant_A": 2.456, "faces_are_alike": true, "widest_straight_channel_radius_to_the_nuclei_A": 2.15, "buckling_A": 0.02, "cell_moment_muB": 0, "about": "This is the lowest form that was found from starts near the plain cut. One whose atoms have hopped to other sites could be lower.", "largest_move_as_the_opening_relaxed_A": 0.33}, "free_gas": {"bonds_A": ["N–H 1.015", "N–H 1.015", "N–H 1.015"], "moment_muB": 0}, "energies": {"top_over_the_free_gas_eV": {"r²SCAN+rVV10": 0.083, "HSE06+D3(BJ)": 0.205, "rev-vdW-DF2": 0.062, "RPBE+D3(0)": -0.14}, "well_over_the_free_gas_eV": {"r²SCAN+rVV10": -0.35, "HSE06+D3(BJ)": -0.34, "rev-vdW-DF2": -0.31, "RPBE+D3(0)": -0.33}, "top_over_the_well_eV": {"r²SCAN+rVV10": 0.43, "HSE06+D3(BJ)": 0.54, "rev-vdW-DF2": 0.37, "RPBE+D3(0)": 0.19}}, "agreement": {"top_over_the_free_gas": "The 4 functionals span 0.34 eV (416% of r²SCAN+rVV10's value), and differ in sign.", "well_over_the_free_gas": "The 4 functionals span 0.040 eV (11% of r²SCAN+rVV10's value), and agree on the sign.", "note": "At the top the sheet's bonds are 0.40 Å longer in all than when it is empty. By a fit across our cases, that alone lowers RPBE+D3(0)'s value by about 0.3 eV, as the sheet isn't at its own lattice constant, so the spread here isn't that of the fully relaxed methods."}, "the_gas's_vibrations_per_cm": {"about": "Harmonic, with the sheet held still, and negative where imaginary. Those under about 100 are within the noise.", "free": [1038, 1662, 1664, 3454, 3580, 3582], "at_the_top": [91, 137, 167, 263, 275, 1055, 1642, 1657, 3466, 3588, 3611], "along_the_path": -138}, "what_zero_point_energy_would_add_to_the_top_eV": 0.06, "rates": {"about": "Passages a second through one opening, from the gas at 1 bar, by harmonic transition-state theory with no tunnelling: the prefactor times exp(−top/kT). The prefactor has the ideal gas's free energy, and its vibrations and zero-point energy, free and at the top, with the sheet held still and soft or imaginary modes taken as at least 50 cm⁻¹. It counts one saddle, however many alike there are, and assumes that the opening is empty, so it's rough, by a factor of ten or more. A method whose rate would exceed that at which the gas arrives at the channel is left out.", "at_25_C": {"the_gas's_entropy_J_per_mol_K": 192, "log10_of_arrivals_per_s": 8.7, "log10_of_the_prefactor_per_s": 4.8, "log10_of_the_rate_per_s": {"r²SCAN+rVV10": 3.4, "HSE06+D3(BJ)": 1.3, "rev-vdW-DF2": 3.7, "RPBE+D3(0)": 7.1}, "spread_in_decades": 5.8}, "at_400_C": {"the_gas's_entropy_J_per_mol_K": 225, "log10_of_arrivals_per_s": 8.6, "log10_of_the_prefactor_per_s": 5.6, "log10_of_the_rate_per_s": {"r²SCAN+rVV10": 4.9, "HSE06+D3(BJ)": 4.0, "rev-vdW-DF2": 5.1, "RPBE+D3(0)": 6.6}, "spread_in_decades": 2.6}}, "well_before_the_top": {"height_A": 1.83, "from_the_axis_A": 0.66, "tilt_degrees": 2, "own_bonds_A": ["N–H 1.017", "N–H 1.017", "N–H 1.017"], "closest_contacts_A": ["N to H 2.59", "N to H 2.59", "N to H 2.89", "N to H 2.89", "N to C 3.42", "H to H 2.58"], "bader_charge_e": 0.01, "largest_move_of_a_sheet_atom_A": 0.07, "cell_moment_muB": 0}, "top_of_the_path": {"height_A": -0.07, "from_the_axis_A": 0.24, "tilt_degrees": 77, "own_bonds_A": ["N–H 1.014", "N–H 1.011", "N–H 1.015"], "closest_contacts_A": ["H to H 1.71", "N to H 2.33", "N to H 2.35", "H to C 2.51", "H to H 2.07", "H to H 2.10"], "bader_charge_e": 0.02, "widening_A": {"H": 0.14, "C": 0.06}, "largest_move_of_a_sheet_atom_A": 1.12, "cell_moment_muB": 0, "energy_of_deforming_the_sheet_alone_eV": 0.18}, "path": {"about": "In r²SCAN+rVV10 on the quicker settings and the coarser mesh, with the smearing's entropy. Here energies count from the first image, in which the gas is already near the sheet, at about -0.12 eV from the free gas. The images include the saddles that were climbed. The others are only roughly relaxed, on springs, and can lie a few per cent over those. Of two humps that mirror each other only one was climbed.", "images_height_A": [3.6, 3.06, 2.51, 1.94, 1.56, 1.25, 0.95, 0.59, 0.24, -0.07, -0.71, -1.05, -1.33, -1.51, -1.7, -1.97, -2.5, -3.05, -3.6], "images_eV": [0.0, -0.07, -0.15, -0.22, -0.21, -0.13, -0.04, 0.13, 0.22, 0.19, 0.11, -0.02, -0.11, -0.2, -0.22, -0.22, -0.17, -0.07, 0.0], "images_tilt_degrees": [4, 1, 3, 4, 9, 43, 78, 60, 42, 77, 52, 73, 112, 162, 179, 174, 176, 171, 171], "saddles": [{"height_A": -0.07, "eV": 0.19}], "other_paths_tops_eV": [0.19]}, "structures": {"about": "Cartesian positions in Å, from r²SCAN+rVV10, of the guest and then of 30 of the sheet's atoms about its way.", "cell": [[14.736, 8.508, 0.0], [-14.736, 8.508, 0.0], [0.0, 0.0, 14.0]], "empty": ["C 3.09 -1.78 -0.01", "C 4.32 -2.49 0.00", "C 3.11 -0.38 -0.01", "C 4.28 0.34 -0.01", "C -4.32 2.49 0.00", "C -3.09 1.78 0.01", "C -1.88 2.50 0.01", "C -1.85 3.88 0.00", "C -0.60 4.61 0.00", "C 0.62 3.96 0.00", "C 3.12 2.51 0.00", "C 4.29 1.79 0.00", "C 1.84 4.62 0.00", "C 3.09 3.90 0.00", "C -0.62 -3.96 0.00", "C 0.60 -4.61 0.00", "C 1.85 -3.88 0.00", "C 1.88 -2.50 -0.01", "C -4.29 -1.79 0.00", "C -3.12 -2.51 0.00", "C -4.28 -0.34 0.01", "C -3.11 0.38 0.01", "H -0.62 -2.88 0.00", "H -2.19 -1.97 0.01", "H -2.14 -0.12 0.01", "H -0.97 1.91 0.01", "H 0.62 2.88 0.00", "H 2.19 1.97 0.00", "H 2.14 0.12 -0.01", "H 0.97 -1.91 -0.01"], "well_before_the_top": ["N -0.32 -0.58 1.74", "H -0.75 -1.40 2.17", "H 0.63 -0.56 2.11", "H -0.80 0.22 2.14", "C 3.09 -1.79 -0.04", "C 4.32 -2.49 -0.01", "C 3.10 -0.38 -0.05", "C 4.28 0.34 -0.02", "C -4.32 2.49 0.00", "C -3.09 1.78 -0.01", "C -1.88 2.49 -0.02", "C -1.85 3.88 0.00", "C -0.60 4.61 0.00", "C 0.62 3.96 0.00", "C 3.12 2.51 -0.01", "C 4.29 1.79 -0.01", "C 1.84 4.62 0.00", "C 3.09 3.90 0.00", "C -0.62 -3.95 0.00", "C 0.60 -4.61 -0.01", "C 1.85 -3.88 -0.02", "C 1.88 -2.50 -0.05", "C -4.29 -1.79 0.01", "C -3.12 -2.51 0.02", "C -4.28 -0.34 0.00", "C -3.10 0.38 -0.02", "H -0.61 -2.87 0.00", "H -2.18 -1.97 0.02", "H -2.14 -0.12 -0.04", "H -0.97 1.91 -0.04", "H 0.62 2.88 -0.01", "H 2.19 1.97 -0.02", "H 2.14 0.11 -0.07", "H 0.97 -1.91 -0.07"], "top_of_the_path": ["N 0.08 0.29 -0.09", "H -0.84 0.46 -0.48", "H 0.39 -0.61 -0.44", "H -0.04 0.16 0.91", "C 3.13 -1.80 -0.70", "C 4.34 -2.50 -0.43", "C 3.16 -0.40 -0.78", "C 4.31 0.33 -0.50", "C -4.34 2.50 0.43", "C -3.13 1.81 0.70", "C -1.93 2.55 0.79", "C -1.87 3.90 0.51", "C -0.61 4.61 0.35", "C 0.60 3.94 0.24", "C 3.11 2.49 -0.24", "C 4.30 1.78 -0.34", "C 1.83 4.60 0.08", "C 3.07 3.88 -0.07", "C -0.61 -3.95 -0.27", "C 0.61 -4.61 -0.36", "C 1.87 -3.90 -0.52", "C 1.94 -2.55 -0.81", "C -4.30 -1.78 0.35", "C -3.11 -2.50 0.24", "C -4.31 -0.33 0.51", "C -3.16 0.40 0.78", "H -0.60 -2.86 -0.31", "H -2.18 -1.95 0.28", "H -2.25 -0.12 1.03", "H -1.01 2.02 1.03", "H 0.60 2.86 0.26", "H 2.17 1.95 -0.29", "H 2.24 0.13 -0.99", "H 1.03 -2.04 -1.12"]}, "run_times": ["r²SCAN+rVV10 relaxations of the perfect sheet's unit in VASP, at eight lattice constants (2 atoms): 292 s on 8 vCPUs (AMD EPYC).", "starting structures, relaxed by the learned potential PET-MAD-S 1.6, 2 runs (94 atoms): 113 to 251 s each on 4 vCPUs (AMD EPYC).", "r²SCAN+rVV10 relaxation in VASP, with any trials of other spin states, 7 runs (94 to 98 atoms): 1,647 to 9,699 s each on 16 vCPUs (AMD EPYC, Intel Xeon).", "r²SCAN+rVV10 relaxation in VASP, with any trials of other spin states (4 atoms): 164 s on 8 vCPUs (AMD EPYC).", "a search for resting places and paths, by the learned potential PET-MAD-S 1.6 (98 atoms): 745 s on 8 vCPUs (Intel Xeon).", "r²SCAN+rVV10 relaxation of one image across its path, in VASP, 38 runs (98 atoms): 366 to 1,963 s each on 16 vCPUs (AMD EPYC, Intel Xeon).", "r²SCAN+rVV10 search for a saddle in VASP, with the guest's vibrations and any trials of other spin states there, 2 runs (98 atoms): 10,797 to 12,274 s each on 16 vCPUs (AMD EPYC).", "single points in VASP, with any trials of other spin states, by r²SCAN+rVV10, rev-vdW-DF2, RPBE+D3(0), 3 runs (94 to 98 atoms): 6,827 to 12,070 s each on 16 vCPUs (AMD EPYC, Intel Xeon).", "single points in VASP, with any trials of other spin states, by r²SCAN+rVV10, HSE06+D3(BJ), 3 runs (94 to 98 atoms): 3,192 to 3,631 s each on 32 vCPUs (AMD EPYC, Intel Xeon).", "single points in VASP, with any trials of other spin states, by r²SCAN+rVV10 (94 atoms): 1,952 s on 16 vCPUs (AMD EPYC).", "the guest's vibrations by finite differences, in r²SCAN+rVV10, in VASP (4 atoms): 1,007 s on 8 vCPUs (AMD EPYC).", "single points in VASP, with any trials of other spin states, by r²SCAN+rVV10, rev-vdW-DF2, RPBE+D3(0) (4 atoms): 253 s on 8 vCPUs (AMD EPYC).", "single points in VASP, with any trials of other spin states, by r²SCAN+rVV10, HSE06+D3(BJ) (4 atoms): 132 s on 8 vCPUs (AMD EPYC).", "single points in VASP, with any trials of other spin states, by r²SCAN+rVV10 (4 atoms): 69 s on 8 vCPUs (AMD EPYC)."]}